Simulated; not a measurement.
{"formula": "Sc2AuZn3", "space_group": "Fmmm", "property": "optical response and colour of a metal", "method": {"name": "r²SCAN", "program": "dft", "known_error": "In our tests on 21 metals, its reflectance near 633 nm missed the measured one by 4 percentage points in the median, but by 19 to 28 in copper, TiN and AuAl₂, and in an earlier test by 38 in VN."}, "notes": ["The spectrum is that of independent particles, without local fields or spin–orbit coupling. The free electrons' damping isn't calculated, but taken as 0.1 eV. The transitions between bands are smeared by 0.1 eV, and their lifetimes, which would smooth peaks and dips, are left out.", "A reflectance is a flat surface's at normal incidence, and the colour is that of its mirror reflection in daylight. They and ε are means over polarisations. The film is free-standing and has that mean ε, and the sunlight is AM1.5G. The sphere is far smaller than the wavelength, and a value for a range is a mean over photon energy.", "The lowest plasmon is taken as the first energy at which ε₁ rises through zero with an ε₂ under 2, or under 5 if that zero is sharp. The strongest peak of energy loss can lie far higher."], "values": {"unscreened_plasma_energy_of_free_electrons_eV": 4.69, "least_unscreened_plasma_energy_over_polarisations_eV": 3.89, "polarisation_of_plasmon_and_onset": "along a", "lowest_plasmon_eV": 6.99, "interband_onset_eV": null, "reflectance_percent": {"450 nm": 46, "550 nm": 48, "633 nm": 58, "650 nm": 60}, "permittivity_at_633_nm": {"ε1": -6.3, "ε2": 14}, "interband_ε2": {"0.5 eV": 58, "0.75 eV": 41, "1 eV": 31, "1.25 eV": 20, "1.5 eV": 18, "2 eV": 13, "3 eV": 8.2, "5 eV": 11}, "plasmonic_quality_−ε1/ε2_at_633_nm": 0.46, "colour_CIELAB": {"L*": 76, "a*": 6, "b*": 5, "C*": 7}, "sunlight_absorbed_by_an_opaque_piece_percent": 40, "daylight_through_a_10_nm_film_percent": 36, "width_of_hyperbolic_range_eV": 0.0, "absorption_of_a_small_sphere_in_water_um2_per_um3": {"400 to 700 nm": 23, "700 to 1350 nm": 6.2}, "mean_interband_ε2_from_800_to_2500_nm": 32}, "structure": {"cell": {"a": 6.296, "b": 8.762, "c": 15.172}, "sites": [["Sc", "8f", 0.25, 0.25, 0.25], ["Sc", "8g", 0.247, 0, 0], ["Au", "8i", 0, 0, 0.1665], ["Zn", "8i", 0, 0, 0.3367], ["Zn", "16m", 0, 0.245, 0.4186]], "relaxed_in": "r²SCAN", "starting_structure": "a calculated one from the Alexandria database"}, "ground_state": {"method": "r²SCAN", "program": "dft", "energy_above_hull_meV_per_atom": 1, "magnetic_order": "none"}, "notes_on_the_results": {"notes": ["The free electrons' plasma energy is 4.69 eV (6.0 along a, 3.9 along b and 3.9 along c). The plasmon is given for light polarised along a, where the crystal conducts best. That polarisation's ε₁ first rises through zero at 3.39 eV, but with an ε₂ of 6.7 that is too damped to count as a plasmon. The lowest zero that is sharp, or has little loss, is the plasmon at 6.99 eV. By axis, the lowest plasmons are: 6.99 eV (a zero at 3.39 eV is too damped) along a, none under 8 eV (a zero at 2.28 eV is too damped) along b and none under 8 eV (a zero at 2.32 eV is too damped) along c.", "Up to 8 eV, the mean ε₂ of the transitions between bands has a local peak of 11 at 4.8 eV. For light polarised along a, the ε₂ of the transitions between bands is already over 1 at 0.3 eV, the lowest energy that is looked at, so no onset is given. A clear window, in which it stays under 1 just above the plasmon, is looked for only where the plasmon lies under 5 eV.", "At 633 nm, depending on the polarisation, it reflects 63% along a, 56% along b and 57% along c, a contrast of 7 points.", "Between 0.5 and 5 eV, a small sphere of it in water absorbs with its most prominent peak at 3.20 eV, where its cross-section for each volume is 37 μm² per μm³ and ε is −1.9 + 6.2i for the polarisation that absorbs most. By 5 eV that cross-section has risen further, to 47. The sphere's plasmon needs ε₁ near −3.5 and a small ε₂.", "From 2.28 eV to 3.39 eV, ε₁ is negative for one polarisation and positive for another, and that is the widest of several such stretches. But to count as hyperbolic it has to be larger in size than ε₂ in both, and no such range is 0.05 eV wide. Within that stretch it comes nearest at 3.22 eV, where ε is −1.7 + 6.2i along a, 2.3 + 8.7i along b and 1.5 + 8.0i along c."]}, "run_times": {"this_property": ["r²SCAN single point with independent-particle optics (12 atoms, 300 k-points, 150-point k-mesh for the optics, 163 bands, k·p interpolation between the k-points): 2.4 min on 4 vCPUs (AMD EPYC)."]}}